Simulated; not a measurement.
{"formula": "SnNb2O6", "space_group": "R3m", "property": "orbital make-up of the electronic states", "method": {"name": "r²SCAN, with Löwdin's projections of the states", "program": "our DFT code", "known_error": "In our tests on 61 crystals, our DFT code and VASP agreed within 0.05 eV on a centre and 1 point on a share nine times in ten, but another choice of orbitals often changes a share by 10 to 60% of itself, and typically moves a centre by 0.1 eV, or by 0.3 for an early metal's d and 0.7 for a metal's p."}, "notes": ["Our DFT code projects the states on free atoms' orbitals, made orthogonal by Löwdin's method, and our own script averages over energy, so counts and shares are approximate.", "A shell's centre is the mean energy of the middle 80% of its filled states, over all its element's atoms, and its marks are the means around their 10% and 90% points. Its count includes its share of the bonds, so a formally empty shell has one too.", "What a shell has below the lowest energy that is counted, as in the 2s bands of N, O and F, is left out, so its count can be short.", "Energies are from the valence-band top, and states are counted down to −12 eV, or −17 for Sn 5s. A shell may have gaps between its marks, so its centre is a mean and needn't be a level. Weight in a distant band can pull a mark far out, and the centre too.", "The shares of the highest filled and the lowest empty state are means over any states that are degenerate with them. Those within 0.3 eV can differ, since a flatter band nearby can outweigh that state.", "The rest of the states lies in shells that aren't named, such as most elements' outer s, or in no orbital, as between the atoms. Most metals' empty p shells aren't projected on, so their neighbours' counts and shares take in part of that weight.", "These states are calculated without spin–orbit coupling, which would split Sn 5p.", "The remaining notes are on the crystal's structure and ground state.", "The gap in r²SCAN is typically 20 to 30% too narrow, by our tests."], "caution": "The crystal's structure or ground state is in some doubt; see the notes after the results.", "values": {"filled_shells": {"Sn 5s": {"electrons_per_atom": 1.7, "centre_eV": -3.5, "lower_mark_eV": -6.8, "upper_mark_eV": -0.2}, "Sn 5p": {"electrons_per_atom": 1.0, "centre_eV": -2.68, "lower_mark_eV": -5.3, "upper_mark_eV": -0.2}, "Nb 4d": {"electrons_per_atom": 2.5, "centre_eV": -4.22, "lower_mark_eV": -5.7, "upper_mark_eV": -2.2}, "O 2p": {"electrons_per_atom": 4.8, "centre_eV": -2.98, "lower_mark_eV": -5.3, "upper_mark_eV": -1.2}}, "shares_within_0.3_eV_of_the_valence_band_top_percent": {"O 2p": 49, "Sn 5s": 33, "Sn 5p": 13, "Nb 4d": 2, "the rest": 2}, "shares_within_0.3_eV_of_the_conduction_band_bottom_percent": {"Nb 4d": 87, "O 2p": 9, "Sn 5p": 2, "the rest": 2}, "shares_of_the_highest_filled_state_percent": {"O 2p": 50, "Sn 5s": 34, "Sn 5p": 12, "Nb 4d": 2, "the rest": 2}, "shares_of_the_lowest_empty_state_percent": {"Nb 4d": 84, "O 2p": 11, "Sn 5p": 3, "the rest": 2}}, "structure": {"cell": {"a": 10.583, "c": 11.589}, "sites": [["Sn", "3a", 0, 0, 0], ["Sn", "3a", 0, 0, 0.2716], ["Sn", "3a", 0, 0, 0.6116], ["Nb", "18c", 0.0169, 0.3383, 0.1366], ["O", "9b", 0.0892, 0.9108, 0.1287], ["O", "9b", 0.1554, 0.8446, 0.789], ["O", "9b", 0.1799, 0.8201, 0.5136], ["O", "9b", 0.2339, 0.7661, 0.1764], ["O", "18c", 0.0499, 0.381, 0.9837]], "relaxed_in": "r²SCAN", "starting_structure": "a guess, made by putting other elements into another crystal's structure, and relaxing or resizing it with learned potentials"}, "ground_state": {"method": "r²SCAN", "program": "our DFT code", "energy_above_hull_meV_per_atom": 30, "magnetic_order": "none"}, "notes_on_the_results": {"notes": ["The remaining notes are on the crystal's structure and ground state.", "The crystal lies 30 meV per atom above another structure of this formula, a measured one (COD 9004194) in space group C2/c."]}, "run_times": {"this_property": ["Our DFT code, r²SCAN single point with density of states (27 atoms, 4×4×4 k-mesh, 8×8×8 k-mesh for the density of states): 86 s on 16 vCPUs (Intel Xeon)."]}}